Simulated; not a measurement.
{"formula": "LiMgAsO4", "space_group": "Pnma", "property": "surface energy and band edges", "of": {"face": "(0 1 0)", "terminations": ["half a plane of Li, with O at 0.18 Å beneath it as cut", "half a plane of Li, with O at 0.19 Å beneath it as cut"]}, "method": {"name": "r²SCAN on a slab, with HSE06 for the band edges that are marked so", "program": "dft", "known_error": "In our tests on ten faces, ionisation energies were on average 0.4 eV off in HSE06 and 0.8 in r²SCAN, and up to 1.1 and 1.7 too low (MgO), and seven faces' affinities 0.3 and 0.4 eV off on average, and up to 0.9 and 1.2; the surface energy is untested."}, "notes": ["The band edges are the crystal's own, and leave out the face's states in the gap, which either side may hold.", "The cut leaves half of one plane on each side, and a face that ends in a whole plane can have very different values.", "The cut breaks 11.9 Li–O (2.10 to 2.23 Å) and 7.9 Mg–O (2.06 Å) bonds per nm², for the two new faces together.", "The slab's two sides differ, so its energy and stress are their means, and any pair of numbers is in the order of the terminations.", "The slab is bare and stoichiometric. A learned potential (PET-OMat) chose its cut and starting positions, from which r²SCAN relaxed it, with its middle held. A reconstruction may have been missed.", "The remaining notes are on the crystal's structure and ground state.", "The gap in r²SCAN is typically 20 to 30% too narrow, by our tests."], "values": {"mean_surface_energy_J_per_m2": 0.81, "ionisation_energy_eV": [7.37, 7.45], "electron_affinity_eV": [2.8, 2.87], "ionisation_energy_hse06_eV": [8.24, 8.32], "electron_affinity_hse06_eV": [2.46, 2.53], "filled_surface_states_above_valence_top_eV": 0.58, "mean_tensile_surface_stress_averaged_over_directions_N_per_m": 0.0, "outer_atoms_move_out_from_slab_middle_A": [{"Li": -0.07}, {"Li": -0.1}]}, "structure": {"cell": {"a": 10.404, "b": 5.958, "c": 4.866}, "sites": [["Li", "4a", 0, 0, 0], ["Mg", "4c", 0.2257, 0.25, 0.4921], ["As", "4c", 0.4063, 0.25, 0.9325], ["O", "4c", 0.0555, 0.25, 0.7046], ["O", "4c", 0.4026, 0.25, 0.2766], ["O", "8d", 0.1701, 0.531, 0.2773]], "relaxed_in": "r²SCAN", "starting_structure": "a calculated one from the Materials Project", "slab": {"atoms": 168, "thickness_A": 17.9, "surface_cell": {"a": 9.73, "b": 10.4, "gamma": 90.0}}}, "ground_state": {"method": "r²SCAN", "program": "dft", "energy_above_hull_meV_per_atom": 3, "magnetic_order": "none"}, "notes_on_the_results": {"notes": ["Another cut of this face gives 0.85 J/m²."]}, "run_times": {"this_property": ["The learned potential PET-OMat, first guess at the structure, which DFT may not use (28 atoms): 7 s on 4 vCPUs (Intel Xeon).", "The learned potential PET-OMat, screening and relaxations of candidate slabs, 4 runs: from 2.8 min (at most 128 atoms, 1 face) to 10 min (at most 128 atoms, 12 faces) on 16 vCPUs, summing to 22 min.", "r²SCAN single point, 12 runs: from 7 s (56 atoms, 30 k-points) to 2.3 min (168 atoms, 6 k-points, cell with vacuum) on 16 vCPUs, summing to 9.2 min.", "r²SCAN single point, 5 runs (28 atoms): from 16 s (50 k-points) to 33 s (20 k-points, cell with vacuum) on 4 vCPUs (Intel Xeon), summing to 1.9 min.", "r²SCAN relaxation in a fixed cell, 8 runs (cell with vacuum): from 7 s (28 atoms, 12 k-points, 5 steps) to 2.9 min (168 atoms, 4 k-points, 6 steps) on 16 vCPUs, summing to 9.7 min.", "r²SCAN single point with band energies, 4 runs (cell with vacuum): from 51 s (56 atoms, 20 k-points, bands at 28 k-points) to 4.4 min (168 atoms, 6 k-points, bands at 12 k-points) on 16 vCPUs, summing to 8.8 min.", "r²SCAN single point with band energies, 2 runs (28 atoms, bands at 1 k-point): 7 s (16 k-points) and 15 s (30 k-points) on 4 vCPUs.", "HSE06 single point, 5 runs: from 21 s (28 atoms, 16 k-points) to 10 min (112 atoms, 4 k-points, cell with vacuum) on 16 vCPUs, summing to 14 min.", "Together these used 17 vCPU-hours.", "These runs were for 4 cuts of its faces together."]}}